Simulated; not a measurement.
{"formula": "NbNi14Cu", "space_group": "P4/mmm", "property": "electric field gradients and quadrupole couplings", "method": {"name": "r²SCAN", "program": "our DFT code", "known_error": "In our tests on 74 crystals, none a known magnet or with a U, 83 quadrupole couplings lay typically 10% from the measured ones, but small ones can be far off, and in four salts with nearly degenerate d orbitals Fe's Mössbauer splittings were mostly 1.6 to 3 times too large."}, "notes": ["The gradients are for atoms at rest. Vzz is the tensor's principal value of largest size. A coupling is the size of eQVzz/h, for the isotope's tabulated quadrupole moment Q (Stone, IAEA, INDC(NDS)-0833, 2021). A site's number counts its element's sites in the structure's order.", "The gradients are those of the magnetic state, whose order, uneven filling of the orbitals or slight distortion can give a site a gradient or an asymmetry that the structure's symmetry forbids. Where it makes a site's atoms differ, the largest is given. An NQR line leaves out the hyperfine field of that order, which would split it.", "The remaining notes are on the crystal's structure and ground state.", "r²SCAN can give a metal moments that are too large, or that the real one lacks, and can choose the wrong order."], "caution": "Some of these results are doubtful; see the notes after them.", "structure": {"cell": {"a": 4.994, "c": 7.041}, "sites": [["Nb", "1a", 0, 0, 0], ["Ni", "1b", 0, 0, 0.5], ["Ni", "1d", 0.5, 0.5, 0.5], ["Ni", "2e", 0, 0.5, 0.5], ["Ni", "2f", 0, 0.5, 0], ["Ni", "8r", 0.2526, 0.2526, 0.257], ["Cu", "1c", 0.5, 0.5, 0]], "relaxed_in": "r²SCAN", "starting_structure": "a calculated one from the Alexandria database"}, "values": {"sites": {"Nb": {"Vzz_1e21_V_per_m2": -2.82, "asymmetry": 0.0, "isotope": "93Nb", "quadrupole_coupling_size_MHz": 21.8, "highest_NQR_line_MHz": 3.64}, "Ni1": {"Vzz_1e21_V_per_m2": 2.26, "asymmetry": 0.0, "isotope": "61Ni", "quadrupole_coupling_size_MHz": 8.87, "highest_NQR_line_MHz": 4.43}, "Ni2": {"Vzz_1e21_V_per_m2": -1.6, "asymmetry": 0.0, "isotope": "61Ni", "quadrupole_coupling_size_MHz": 6.27, "highest_NQR_line_MHz": 3.13}, "Ni3": {"Vzz_1e21_V_per_m2": 1.04, "asymmetry": 0.83, "isotope": "61Ni", "quadrupole_coupling_size_MHz": 4.06, "highest_NQR_line_MHz": 2.25}, "Ni4": {"Vzz_1e21_V_per_m2": 6.21, "asymmetry": 0.29, "isotope": "61Ni", "quadrupole_coupling_size_MHz": 24.3, "highest_NQR_line_MHz": 12.3}, "Ni5": {"Vzz_1e21_V_per_m2": -0.97, "asymmetry": 0.25, "isotope": "61Ni", "quadrupole_coupling_size_MHz": 3.79, "highest_NQR_line_MHz": 1.91}, "Cu": {"Vzz_1e21_V_per_m2": -0.03}}}, "ground_state": {"method": "r²SCAN", "program": "our DFT code", "energy_above_hull_meV_per_atom": 56, "magnetic_order": "ferromagnetic", "kind_of_order_is_decided_in_this_method": false}, "notes_on_the_results": {"notes": ["At Cu, a coarser mesh of k-points changes the gradient by 62%.", "By Löwdin's projections, Cu's d orbitals hold 9.75 electrons, and dxy + dx²−y² − (dxz + dyz)/2 − dz² is 0.00, with z along the axis of Vzz. These counts move charge from anions to cations, so they compare only between sites with like neighbours, and to about 0.03 electron. A positive imbalance makes Vzz more positive, but uneven p orbitals, which aren't counted, often outweigh it.", "The gradient at Ni1, Ni2, Ni3, Ni4 and Ni5 is less sure than the known error says. In our repeats of gradients over 0.3 × 10²¹ V/m² that passed our other checks, our DFT code's and VASP's sizes differed by over a quarter at 17 of 48 sites of Ni and 12 of 44 of Ir, against 4% of all others.", "At Nb, Ni1, Ni2, Ni3, Ni4 and Ni5, a coarser mesh of k-points may change the gradient by up to a quarter, or by 0.04 × 10²¹ V/m² where it is small.", "At Cu the asymmetry comes out as 0.00, with Vzz along c, and 63Cu's coupling and highest NQR line as 0.176 and 0.088 MHz. Only Vzz is given as a value, and it shows only that the gradient is near zero, since in a metal so small a one may be mostly the k-mesh's noise.", "Where the asymmetry is near 1, Vzz's sign and axis say little.", "The remaining notes are on the crystal's structure and ground state.", "The magnetic order is undecided, since the lowest states are too close to rank with confidence."]}, "run_times": {"this_property": ["Our DFT code, r²SCAN single point with electric field gradients, 2 runs (16 atoms, spin-polarised): 70 s (490 k-points) and 2.9 min (1,134 k-points) on 16 vCPUs (Intel Xeon).", "Our DFT code, r²SCAN single point (16 atoms, 1,176 k-points, spin-polarised): 2.4 min on 16 vCPUs (Intel Xeon).", "Together these used 1.7 vCPU-hours."]}}